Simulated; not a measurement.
{"series": "Exchange of hydroxide, oxide or water for L, with a charge of 0, to give Ti(IV) with 1 × L, at a net charge of −2", "what_changes": "the ligand L", "about": "These values are gathered from the members' own records, and the series may have further members that aren't given here. A pair of members is compared in the methods that have both. The methods disagree on it if two put it in opposite orders, each by more than any stated margin, and it's otherwise too close to tell if one is within that margin. Signs are counted likewise. A percentage is null where the mean size is within the margin. Agreement between methods doesn't show that they're right.", "quantities": [{"quantity": "log₁₀ K of exchange, with 12 outer waters", "methods_and_checks": ["Single points in def2-TZVPD and SMD water, with any CCSD(T) in a local approximation (DLPNO) and near its basis limit, on B3LYP-D4's structures and vibrations of the lowest forms that a learned potential proposed, at 25 °C. Any CCSD(T) has ωB97M-V's outer waters. All methods share their arrangements, which scatter by about 6 kJ/mol a solute, so small differences between members may be chance. We found too few measured constants of this sort to check it. As a rough guide, this is the check of our binding constants. Against 553 binding constants that were measured, or follow from measured constants, ωB97M-V's values with 12 outer waters were 2.5 powers of ten off on average (50% of their mean size), with a mean error of +1.8.", {"for": ["L-lactate, as C₃H₆O₃", "L-malate, as C₄H₆O₅", "L-tartrate, as C₄H₆O₆", "acetate, as C₂H₄O₂", "acetohydroxamate, as C₂H₅NO₂", "catecholate, as C₆H₆O₂", "ethylene glycol, as C₂H₆O₂", "fluoride, as HF", "glycinate, as C₂H₅NO₂", "glycolate, as C₂H₄O₃", "malonate, as C₃H₄O₄", "maltolate, as C₆H₆O₃", "oxalate, as C₂H₂O₄", "phenolate, as C₆H₆O", "phosphate, as H₃PO₄", "picolinate, as C₆H₅NO₂", "salicylate, as C₇H₆O₃", "silicate, as H₄SiO₄"], "about": "The local approximation can err more for a metal's oxo ions than for other species. On seven such reactions it was within 0.04 eV of canonical CCSD(T) for four, and off by 1.0, 2.2 and 2.3 powers of ten for the rest, the last being for HMnO₄'s pKa with no outer waters, which it puts at −2.0 against the canonical −4.3 (about 50% off)."}], "members": [{"member": "8-hydroxyquinolinate, as C₉H₇NO", "note": "[TiO(OH)₄]²⁻ + C₉H₇NO ⇌ [TiO(C₉H₆NO)(OH)₃]²⁻ + H₂O.", "ωB97M-V": 8.3, "PBE0-D3(BJ)": 7.6, "r²SCAN-D4": 7.9}, {"member": "L-lactate, as C₃H₆O₃", "note": "[TiO(OH)₄]²⁻ + C₃H₆O₃ ⇌ [TiO(C₃H₄O₃)(OH)₂]²⁻ + 2 H₂O.", "ωB97M-V": 11.1, "PBE0-D3(BJ)": 12.0, "r²SCAN-D4": 10.2, "CCSD(T)": 11.9}, {"member": "L-malate, as C₄H₆O₅", "note": "[TiO(OH)₄]²⁻ + C₄H₆O₅ ⇌ [Ti(C₄H₃O₅)(OH)₃]²⁻ + 2 H₂O.", "ωB97M-V": 15.6, "PBE0-D3(BJ)": 16.1, "r²SCAN-D4": 14.4}, {"member": "L-tartrate, as C₄H₆O₆", "note": "[TiO(OH)₄]²⁻ + C₄H₆O₆ ⇌ [Ti(C₄H₃O₆)(OH)₃(H₂O)]²⁻ + H₂O.", "ωB97M-V": 19.2, "PBE0-D3(BJ)": 18.6, "r²SCAN-D4": 18.4}, {"member": "acetate, as C₂H₄O₂", "note": "[TiO(OH)₄]²⁻ + C₂H₄O₂ ⇌ [TiO(C₂H₃O₂)(OH)₃(H₂O)]²⁻.", "ωB97M-V": 4.8, "PBE0-D3(BJ)": 4.5, "r²SCAN-D4": 5.2, "CCSD(T)": 5.3}, {"member": "acetohydroxamate, as C₂H₅NO₂", "note": "[TiO(OH)₄]²⁻ + C₂H₅NO₂ ⇌ [TiO(C₂H₃NO₂)(OH)₂]²⁻ + 2 H₂O.", "ωB97M-V": 6.5, "PBE0-D3(BJ)": 7.4, "r²SCAN-D4": 7.3}, {"member": "catecholate, as C₆H₆O₂", "note": "[TiO(OH)₄]²⁻ + C₆H₆O₂ ⇌ [TiO(C₆H₄O₂)(OH)₂]²⁻ + 2 H₂O.", "ωB97M-V": 7.2, "PBE0-D3(BJ)": 10.0, "CCSD(T)": 9.2}, {"member": "citrate, as C₆H₈O₇", "note": "[TiO(OH)₄]²⁻ + C₆H₈O₇ ⇌ [Ti(C₆H₅O₇)(OH)₃]²⁻ + 2 H₂O.", "ωB97M-V": 19.7, "PBE0-D3(BJ)": 19.8, "r²SCAN-D4": 18.2}, {"member": "ethylene glycol, as C₂H₆O₂", "note": "[TiO(OH)₄]²⁻ + C₂H₆O₂ ⇌ [TiO(C₂H₄O₂)(OH)₂]²⁻ + 2 H₂O.", "ωB97M-V": 4.2, "PBE0-D3(BJ)": 6.1, "r²SCAN-D4": 6.2, "CCSD(T)": 5.0}, {"member": "fluoride, as HF", "note": "[TiO(OH)₄]²⁻ + HF ⇌ [TiOF(OH)₃]²⁻ + H₂O.", "ωB97M-V": 8.8, "PBE0-D3(BJ)": 8.5, "r²SCAN-D4": 7.5, "CCSD(T)": 8.4}, {"member": "glycinate, as C₂H₅NO₂", "note": "[TiO(OH)₄]²⁻ + C₂H₅NO₂ ⇌ [TiO(C₂H₄NO₂)(OH)₃(H₂O)]²⁻.", "ωB97M-V": 2.1, "PBE0-D3(BJ)": -0.4, "r²SCAN-D4": -0.3, "CCSD(T)": 1.6}, {"member": "glycolate, as C₂H₄O₃", "note": "[TiO(OH)₄]²⁻ + C₂H₄O₃ ⇌ [TiO(C₂H₂O₃)(OH)₂]²⁻ + 2 H₂O.", "ωB97M-V": 11.7, "r²SCAN-D4": 11.1, "CCSD(T)": 12.4}, {"member": "malonate, as C₃H₄O₄", "note": "[TiO(OH)₄]²⁻ + C₃H₄O₄ ⇌ [TiO(C₃H₂O₄)(OH)₂]²⁻ + 2 H₂O.", "ωB97M-V": 14.8, "PBE0-D3(BJ)": 15.4, "r²SCAN-D4": 13.7, "CCSD(T)": 15.4}, {"member": "maltolate, as C₆H₆O₃", "note": "[TiO(OH)₄]²⁻ + C₆H₆O₃ ⇌ [TiO(C₆H₅O₃)(OH)₃]²⁻ + H₂O.", "ωB97M-V": 5.9, "PBE0-D3(BJ)": 5.8, "r²SCAN-D4": 6.7, "CCSD(T)": 7.6}, {"member": "oxalate, as C₂H₂O₄", "note": "[TiO(OH)₄]²⁻ + C₂H₂O₄ ⇌ [TiO(C₂O₄)(OH)₂]²⁻ + 2 H₂O.", "ωB97M-V": 17.4, "PBE0-D3(BJ)": 18.5, "r²SCAN-D4": 16.3, "CCSD(T)": 18.0}, {"member": "phenolate, as C₆H₆O", "note": "[TiO(OH)₄]²⁻ + C₆H₆O ⇌ [TiO(C₆H₅O)(OH)₃]²⁻ + H₂O.", "ωB97M-V": 1.4, "PBE0-D3(BJ)": 1.7, "r²SCAN-D4": 1.6, "CCSD(T)": 2.1}, {"member": "phosphate, as H₃PO₄", "note": "[TiO(OH)₄]²⁻ + H₃PO₄ ⇌ [Ti(PO₄)(OH)₃(H₂O)]²⁻ + H₂O.", "ωB97M-V": 12.0, "PBE0-D3(BJ)": 11.3}, {"member": "picolinate, as C₆H₅NO₂", "note": "[TiO(OH)₄]²⁻ + C₆H₅NO₂ ⇌ [TiO(C₆H₄NO₂)(OH)₃]²⁻ + H₂O.", "ωB97M-V": 6.4, "PBE0-D3(BJ)": 6.0, "r²SCAN-D4": 5.0, "CCSD(T)": 7.3}, {"member": "salicylate, as C₇H₆O₃", "note": "[TiO(OH)₄]²⁻ + C₇H₆O₃ ⇌ [Ti(C₇H₄O₃)(OH)₄]²⁻ + H₂O.", "ωB97M-V": 11.7, "PBE0-D3(BJ)": 10.7, "r²SCAN-D4": 11.6}, {"member": "silicate, as H₄SiO₄", "note": "[TiO(OH)₄]²⁻ + H₄SiO₄ ⇌ [Ti(H₃SiO₄)(OH)₅]²⁻.", "ωB97M-V": 3.8, "PBE0-D3(BJ)": 3.2, "r²SCAN-D4": 3.7}]}, {"quantity": "log₁₀ K of exchange, with no outer waters", "methods_and_checks": ["Single points in def2-TZVPD and SMD water, with any CCSD(T) in a local approximation (DLPNO) and near its basis limit, on B3LYP-D4's structures and vibrations of the lowest forms that a learned potential proposed, at 25 °C. Each species' form was chosen by ωB97M-V, allowing for outer waters, and so needn't be its lowest without them, or in another method. We found too few measured constants of this sort to check it. As a rough guide, this is the check of our binding constants. Against 553 binding constants that were measured, or follow from measured constants, ωB97M-V's values with no outer waters were 9.3 powers of ten off on average (185% of their mean size), with a mean error of +9.3.", {"for": ["L-lactate, as C₃H₆O₃", "L-malate, as C₄H₆O₅", "L-tartrate, as C₄H₆O₆", "acetate, as C₂H₄O₂", "acetohydroxamate, as C₂H₅NO₂", "catecholate, as C₆H₆O₂", "ethylene glycol, as C₂H₆O₂", "fluoride, as HF", "glycinate, as C₂H₅NO₂", "glycolate, as C₂H₄O₃", "malonate, as C₃H₄O₄", "maltolate, as C₆H₆O₃", "oxalate, as C₂H₂O₄", "phenolate, as C₆H₆O", "phosphate, as H₃PO₄", "picolinate, as C₆H₅NO₂", "salicylate, as C₇H₆O₃", "silicate, as H₄SiO₄"], "about": "The local approximation can err more for a metal's oxo ions than for other species. On seven such reactions it was within 0.04 eV of canonical CCSD(T) for four, and off by 1.0, 2.2 and 2.3 powers of ten for the rest, the last being for HMnO₄'s pKa with no outer waters, which it puts at −2.0 against the canonical −4.3 (about 50% off)."}], "members": [{"member": "8-hydroxyquinolinate, as C₉H₇NO", "note": "[TiO(OH)₄]²⁻ + C₉H₇NO ⇌ [TiO(C₉H₆NO)(OH)₃]²⁻ + H₂O.", "ωB97M-V": 4.4, "PBE0-D3(BJ)": 4.5, "r²SCAN-D4": 5.5, "LC-ωPBE-D3(BJ)": 4.5}, {"member": "L-lactate, as C₃H₆O₃", "note": "[TiO(OH)₄]²⁻ + C₃H₆O₃ ⇌ [TiO(C₃H₄O₃)(OH)₂]²⁻ + 2 H₂O.", "ωB97M-V": 15.3, "PBE0-D3(BJ)": 16.0, "r²SCAN-D4": 15.6, "LC-ωPBE-D3(BJ)": 16.3, "CCSD(T)": 16.1}, {"member": "L-malate, as C₄H₆O₅", "note": "[TiO(OH)₄]²⁻ + C₄H₆O₅ ⇌ [Ti(C₄H₃O₅)(OH)₃]²⁻ + 2 H₂O.", "ωB97M-V": 24.9, "PBE0-D3(BJ)": 25.9, "r²SCAN-D4": 26.4, "LC-ωPBE-D3(BJ)": 25.6}, {"member": "L-tartrate, as C₄H₆O₆", "note": "[TiO(OH)₄]²⁻ + C₄H₆O₆ ⇌ [Ti(C₄H₃O₆)(OH)₃(H₂O)]²⁻ + H₂O.", "ωB97M-V": 23.9, "PBE0-D3(BJ)": 24.9, "r²SCAN-D4": 26.1, "LC-ωPBE-D3(BJ)": 24.0}, {"member": "acetate, as C₂H₄O₂", "note": "[TiO(OH)₄]²⁻ + C₂H₄O₂ ⇌ [TiO(C₂H₃O₂)(OH)₃(H₂O)]²⁻.", "ωB97M-V": 4.8, "PBE0-D3(BJ)": 5.1, "r²SCAN-D4": 6.2, "LC-ωPBE-D3(BJ)": 4.7, "CCSD(T)": 5.3}, {"member": "acetohydroxamate, as C₂H₅NO₂", "note": "[TiO(OH)₄]²⁻ + C₂H₅NO₂ ⇌ [TiO(C₂H₃NO₂)(OH)₂]²⁻ + 2 H₂O.", "ωB97M-V": 9.0, "PBE0-D3(BJ)": 9.0, "r²SCAN-D4": 9.4, "LC-ωPBE-D3(BJ)": 8.5}, {"member": "catecholate, as C₆H₆O₂", "note": "[TiO(OH)₄]²⁻ + C₆H₆O₂ ⇌ [TiO(C₆H₄O₂)(OH)₂]²⁻ + 2 H₂O.", "ωB97M-V": 12.1, "PBE0-D3(BJ)": 13.4, "r²SCAN-D4": 13.5, "LC-ωPBE-D3(BJ)": 12.9, "CCSD(T)": 14.0}, {"member": "citrate, as C₆H₈O₇", "note": "[TiO(OH)₄]²⁻ + C₆H₈O₇ ⇌ [Ti(C₆H₅O₇)(OH)₃]²⁻ + 2 H₂O.", "ωB97M-V": 29.7, "PBE0-D3(BJ)": 31.6, "r²SCAN-D4": 31.9, "LC-ωPBE-D3(BJ)": 31.2}, {"member": "ethylene glycol, as C₂H₆O₂", "note": "[TiO(OH)₄]²⁻ + C₂H₆O₂ ⇌ [TiO(C₂H₄O₂)(OH)₂]²⁻ + 2 H₂O.", "ωB97M-V": 2.1, "PBE0-D3(BJ)": 2.8, "r²SCAN-D4": 3.2, "LC-ωPBE-D3(BJ)": 2.6, "CCSD(T)": 3.0}, {"member": "fluoride, as HF", "note": "[TiO(OH)₄]²⁻ + HF ⇌ [TiOF(OH)₃]²⁻ + H₂O.", "ωB97M-V": 13.1, "PBE0-D3(BJ)": 13.1, "r²SCAN-D4": 13.5, "LC-ωPBE-D3(BJ)": 13.6}, {"member": "glycinate, as C₂H₅NO₂", "note": "[TiO(OH)₄]²⁻ + C₂H₅NO₂ ⇌ [TiO(C₂H₄NO₂)(OH)₃(H₂O)]²⁻.", "ωB97M-V": 2.9, "PBE0-D3(BJ)": 2.5, "r²SCAN-D4": 2.8, "LC-ωPBE-D3(BJ)": 2.5, "CCSD(T)": 2.3}, {"member": "glycolate, as C₂H₄O₃", "note": "[TiO(OH)₄]²⁻ + C₂H₄O₃ ⇌ [TiO(C₂H₂O₃)(OH)₂]²⁻ + 2 H₂O.", "ωB97M-V": 15.6, "PBE0-D3(BJ)": 16.4, "r²SCAN-D4": 16.0, "LC-ωPBE-D3(BJ)": 16.6, "CCSD(T)": 16.3}, {"member": "malonate, as C₃H₄O₄", "note": "[TiO(OH)₄]²⁻ + C₃H₄O₄ ⇌ [TiO(C₃H₂O₄)(OH)₂]²⁻ + 2 H₂O.", "ωB97M-V": 20.5, "PBE0-D3(BJ)": 21.7, "r²SCAN-D4": 21.1, "LC-ωPBE-D3(BJ)": 21.9, "CCSD(T)": 21.1}, {"member": "maltolate, as C₆H₆O₃", "note": "[TiO(OH)₄]²⁻ + C₆H₆O₃ ⇌ [TiO(C₆H₅O₃)(OH)₃]²⁻ + H₂O.", "ωB97M-V": 5.1, "PBE0-D3(BJ)": 5.2, "r²SCAN-D4": 6.4, "LC-ωPBE-D3(BJ)": 4.9, "CCSD(T)": 6.8}, {"member": "oxalate, as C₂H₂O₄", "note": "[TiO(OH)₄]²⁻ + C₂H₂O₄ ⇌ [TiO(C₂O₄)(OH)₂]²⁻ + 2 H₂O.", "ωB97M-V": 27.4, "PBE0-D3(BJ)": 28.4, "r²SCAN-D4": 27.5, "LC-ωPBE-D3(BJ)": 28.8, "CCSD(T)": 28.1}, {"member": "phenolate, as C₆H₆O", "note": "[TiO(OH)₄]²⁻ + C₆H₆O ⇌ [TiO(C₆H₅O)(OH)₃]²⁻ + H₂O.", "ωB97M-V": 2.6, "PBE0-D3(BJ)": 3.2, "r²SCAN-D4": 3.3, "LC-ωPBE-D3(BJ)": 2.9, "CCSD(T)": 3.3}, {"member": "phosphate, as H₃PO₄", "note": "[TiO(OH)₄]²⁻ + H₃PO₄ ⇌ [Ti(PO₄)(OH)₃(H₂O)]²⁻ + H₂O.", "ωB97M-V": 21.6, "PBE0-D3(BJ)": 22.4, "r²SCAN-D4": 23.1}, {"member": "picolinate, as C₆H₅NO₂", "note": "[TiO(OH)₄]²⁻ + C₆H₅NO₂ ⇌ [TiO(C₆H₄NO₂)(OH)₃]²⁻ + H₂O.", "ωB97M-V": 8.9, "PBE0-D3(BJ)": 8.0, "r²SCAN-D4": 8.1, "CCSD(T)": 9.8}, {"member": "salicylate, as C₇H₆O₃", "note": "[TiO(OH)₄]²⁻ + C₇H₆O₃ ⇌ [Ti(C₇H₄O₃)(OH)₄]²⁻ + H₂O.", "ωB97M-V": 12.5, "PBE0-D3(BJ)": 12.5, "r²SCAN-D4": 13.5, "LC-ωPBE-D3(BJ)": 12.0}, {"member": "silicate, as H₄SiO₄", "note": "[TiO(OH)₄]²⁻ + H₄SiO₄ ⇌ [Ti(H₃SiO₄)(OH)₅]²⁻.", "ωB97M-V": 3.5, "PBE0-D3(BJ)": 3.6, "r²SCAN-D4": 5.2, "LC-ωPBE-D3(BJ)": 2.4}]}, {"quantity": "the product's shortest bond from the centre to that ligand, in Å", "methods_and_checks": ["B3LYP-D4 in C-PCM water, with no outer waters. Each species' form was chosen by ωB97M-V, allowing for outer waters, and so needn't be its lowest without them, or in another method."], "members": [{"member": "8-hydroxyquinolinate, as C₉H₇NO", "note": "In [TiO(C₉H₆NO)(OH)₃]²⁻.", "B3LYP-D4": 2.276}, {"member": "L-lactate, as C₃H₆O₃", "note": "In [TiO(C₃H₄O₃)(OH)₂]²⁻.", "B3LYP-D4": 1.947}, {"member": "L-malate, as C₄H₆O₅", "note": "In [Ti(C₄H₃O₅)(OH)₃]²⁻.", "B3LYP-D4": 1.914}, {"member": "L-tartrate, as C₄H₆O₆", "note": "In [Ti(C₄H₃O₆)(OH)₃(H₂O)]²⁻.", "B3LYP-D4": 1.905}, {"member": "acetate, as C₂H₄O₂", "note": "In [TiO(C₂H₃O₂)(OH)₃(H₂O)]²⁻.", "B3LYP-D4": 2.489}, {"member": "acetohydroxamate, as C₂H₅NO₂", "note": "In [TiO(C₂H₃NO₂)(OH)₂]²⁻.", "B3LYP-D4": 1.989}, {"member": "catecholate, as C₆H₆O₂", "note": "In [TiO(C₆H₄O₂)(OH)₂]²⁻.", "B3LYP-D4": 2.038}, {"member": "citrate, as C₆H₈O₇", "note": "In [Ti(C₆H₅O₇)(OH)₃]²⁻.", "B3LYP-D4": 1.979}, {"member": "ethylene glycol, as C₂H₆O₂", "note": "In [TiO(C₂H₄O₂)(OH)₂]²⁻.", "B3LYP-D4": 1.992}, {"member": "fluoride, as HF", "note": "In [TiOF(OH)₃]²⁻.", "B3LYP-D4": 1.942}, {"member": "glycinate, as C₂H₅NO₂", "note": "In [TiO(C₂H₄NO₂)(OH)₃(H₂O)]²⁻.", "B3LYP-D4": 2.308}, {"member": "glycolate, as C₂H₄O₃", "note": "In [TiO(C₂H₂O₃)(OH)₂]²⁻.", "B3LYP-D4": 1.953}, {"member": "malonate, as C₃H₄O₄", "note": "In [TiO(C₃H₂O₄)(OH)₂]²⁻.", "B3LYP-D4": 2.058}, {"member": "maltolate, as C₆H₆O₃", "note": "In [TiO(C₆H₅O₃)(OH)₃]²⁻.", "B3LYP-D4": 2.088}, {"member": "oxalate, as C₂H₂O₄", "note": "In [TiO(C₂O₄)(OH)₂]²⁻.", "B3LYP-D4": 2.105}, {"member": "phenolate, as C₆H₆O", "note": "In [TiO(C₆H₅O)(OH)₃]²⁻.", "B3LYP-D4": 2.033}, {"member": "phosphate, as H₃PO₄", "note": "In [Ti(PO₄)(OH)₃(H₂O)]²⁻.", "B3LYP-D4": 1.99}, {"member": "picolinate, as C₆H₅NO₂", "note": "In [TiO(C₆H₄NO₂)(OH)₃]²⁻.", "B3LYP-D4": 2.364}, {"member": "salicylate, as C₇H₆O₃", "note": "In [Ti(C₇H₄O₃)(OH)₄]²⁻.", "B3LYP-D4": 1.971}, {"member": "silicate, as H₄SiO₄", "note": "In [Ti(H₃SiO₄)(OH)₅]²⁻.", "B3LYP-D4": 1.979}]}]}